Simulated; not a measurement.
{"formula": "HgCdS2", "space_group": "Pna2_1", "property": "point defect", "of": {"defect": "S vacancy", "site": ["S", "4a", 0.0821, 0.6237, 0.6261]}, "method": {"name": "DD-RSH-CAM supercell at one k-point, with the atoms held where r²SCAN+rVV10 left them after a search in PBEsol, and corrected for its size", "program": "VASP 6.6.1, with our DFT code for the band gap and the permittivities, and pydefect 0.10.1 for the correction", "known_error": "Seven anion vacancies' levels were 0.2 eV from measured ones on average."}, "notes": ["The remaining notes are on the crystal's structure and ground state.", "Without spin–orbit coupling, a narrow gap in r²SCAN+rVV10 of a compound of Sb, Te, Hg or Tl can be too wide as well as too narrow."], "caution": "Some of these results are doubtful; see the notes after them.", "values": {"host_band_gap_eV": 1.69, "stable_charges": [2, 0], "further_charges_may_be_stable": true, "transition_levels": [{"charges": "+2/0", "above_valence_band_eV": 1.18, "below_conduction_band_eV": 0.52}]}, "structure": {"cell": {"a": 7.2, "b": 8.304, "c": 6.777}, "sites": [["Hg", "4a", 0.0834, 0.1245, 0], ["Cd", "4a", 0.0838, 0.6245, 0.0002], ["S", "4a", 0.0821, 0.6237, 0.6261], ["S", "4a", 0.0844, 0.1269, 0.6224]], "relaxed_in": "r²SCAN+rVV10", "starting_structure": "a calculated one from the Alexandria database"}, "ground_state": {"method": "r²SCAN+rVV10", "program": "our DFT code", "energy_above_hull_meV_per_atom": 25, "magnetic_order": "none"}, "notes_on_the_results": {"notes": ["Charges from +2 to 0 were calculated, in a supercell of 48 atoms whose images lie 9.9 Å apart. There, at one mean-value k-point, away from Γ, VASP relaxed eight defect structures with PBEsol, and then, with r²SCAN+rVV10, the best at each charge that the defect held. A relaxation stops, often at its first step in the second functional, once it is predicted to gain under 4 meV more in the first or 8 meV in the second, and that gain is counted. One that runs out of steps may have up to 50 meV left. The size correction (after Kumagai and Oba) uses a static permittivity of 12.5 to 13.8 by axis. Of two sites it is on the one that is lowest at a charge of +2, by 0.03 eV in PBEsol. Its other charges were started only there, and on another site its levels may differ.", "VASP then ran DD-RSH-CAM on three of the defect's structures and on the perfect cell, with the atoms held. Those are the states that were stable in r²SCAN or might become so, and the hybrid hasn't tested any other charge. The valence-band top is the perfect cell's highest level, moved by r²SCAN's step from its k-point to the true top, and the gap of 1.7 eV is DD-RSH-CAM's by our DFT code. These values leave out spin–orbit coupling, which narrows the ground state's gap by 0.03 eV. DD-RSH-CAM's share of exact exchange falls from 100% at short range to 14% at long range, which is the inverse of the crystal's electronic permittivity, and is half way between at 0.4 Å.", "As the Fermi level rises through the gap, the defect's charge goes from +2 to 0. (+2/0) lies 1.18 eV above the valence-band top and 0.52 eV below the conduction-band bottom. It takes more than one electron at once (negative U), and there the charge +1 lies 0.48 eV higher by a hydrogen-like estimate. No negative state was found to be stable in the gap.", "Counting from the valence-band top, the study from r²SCAN+rVV10's energies, in HSE06's gap of 1.3 eV, has (+2/0) at 0.68 eV. That puts (+2/0) 0.64 eV below HSE06's conduction-band bottom.", "At a charge of +2, its 2 nearest Cd (at first 2.53 Å away) move about 0.65 Å outwards, and its 2 nearest Hg (at first 2.55 Å away) move about 0.6 Å outwards. At a charge of 0, its 2 nearest Cd (at first 2.53 Å away) move by 0.1 to 0.5 Å outwards, and its 2 nearest Hg (at first 2.55 Å away) move about 0.9 Å inwards.", "No run was made at a negative charge, since the search stops where PBEsol shows no level of the defect's own for more electrons, so such a state isn't ruled out."]}, "run_times": {"this_property": ["Our DFT code, r²SCAN DFPT permittivity and Born charges with their ground state (16 atoms, 96 k-points, further k-points of its own for the field's response): 2.8 min on 16 vCPUs (AMD EPYC).", "Our DFT code, RPA@r²SCAN dielectric matrix at one q-point with its ground state (16 atoms, 2 k-points, 1,690 empty bands, 150 eV screening cutoff): 1.8 min on 16 vCPUs (Intel Xeon).", "Our DFT code, DD-RSH-CAM single point (16 atoms, 54 k-points): 2.3 min on 32 vCPUs (Intel Xeon).", "Our DFT code, r²SCAN single point, 2 runs (16 atoms): 27 s (36 k-points) and 38 s (96 k-points) on 4 vCPUs (AMD EPYC).", "Our DFT code, r²SCAN single point with band energies (16 atoms, 72 k-points, bands at 93 k-points): 34 s on 16 vCPUs (AMD EPYC).", "Our DFT code, r²SCAN single point with band energies (16 atoms, 72 k-points, bands at 4 k-points): 43 s on 4 vCPUs (AMD EPYC).", "Our DFT code, HSE06 single point (16 atoms, 54 k-points): 2.0 min on 32 vCPUs (AMD EPYC).", "Our DFT code, r²SCAN single point with band energies (16 atoms, 54 k-points, bands at 4 k-points): 18 s on 4 vCPUs (AMD EPYC).", "Our DFT code, r²SCAN DFPT Γ-point phonons, permittivity and Born charges with their ground state (16 atoms, 96 k-points, further k-points of its own for the field's response): 5.4 min on 16 vCPUs (AMD EPYC).", "pydefect, finite-size charge corrections, 11 runs: 2 to 4 s each on 4 vCPUs (AMD EPYC), summing to 30 s.", "Its runs, timed or not, include those on the perfect crystal, and the semilocal search for the defect's structures."]}}